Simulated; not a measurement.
{"material": "Eu on 3C-SiC(001)", "family": "contacts to silicon carbide", "design": {"semiconductor": "3C-SiC", "face": "(001)", "contact": "Eu"}, "name": "Eu on 3C-SiC(001)", "semiconductor": "3C-SiC", "semiconductor_face": "(001)", "contact": "Eu", "contact_structure": "bcc", "contact_space_group": "Im-3m", "spin": "collinear, started from parallel moments", "terminating_element": null, "segregated_element": null, "method": "Periodic cells of alternating semiconductor and contact, each with two interfaces and its own orientation of the contact, which takes the strain. The learned potential PET-MAD chose each cell's endings and arrangement. Our DFT code then relaxed all but the semiconductor's middle in r²SCAN (PAW, 480 eV). A barrier joins r²SCAN's Fermi level to the bulk's HSE06 band edges through the electrostatic potential in that middle, with spin–orbit coupling in the valence edge. It and the interface energy are means of the cell's two interfaces. The interface energy is against the bulk semiconductor and the strained contact, whose strain energy is r²SCAN's, at the chemical potentials given, which are in the middle of any range that is left free, and against the pure element for any added atoms. What any stress in that crystal adds to their difference is taken out. The comparison with measurements doesn't test that strain energy. The interface energy with no reservoir has each cell at the potentials that favour it least, of those that the two crystals allow. A relaxation has settled once its forces are under 0.12 eV/Å and the next step promises under 0.03 eV, or once they are under 0.35 eV/Å and two steps have gained under 0.03 eV.", "check_against_measurements": {"summary": "This method failed its comparison with measurements on such contacts. Against 8 published barriers of cleanly laid or reacted contacts on bare 6H-SiC, it was 0.39 eV off (root mean square), and 0.18 eV too high on average. Seven more, on oxygen-covered 3C-SiC, were 0.71 eV too low. Over all 15, the difference between two contacts was 0.51 eV off, which is worse than the 0.41 eV of predicting none, and had the right sign in only 12 of 23 pairs that differ by 0.2 eV or more. Most compounds, and interface energies, are unchecked. The calculated gaps are 0.11 to 0.14 eV under the measured ones in Hara's thesis (Kyoto University). So these values are this method's, and aren't known to be a real contact's.", "properties": {}}, "notes": ["every interface is clean and at 0 K; the search lets the outer 3 to 4 Å of each crystal mix, which for a reactive metal can take up most or all of the contact, as that may be only 11 Å thick", "the search is short and can miss the lowest arrangement, and the barriers have no image lowering or band bending", "the k-mesh is shifted to leave out the zone's centre, so states at a band's very edge aren't sampled; a negative barrier means that the Fermi level lies in the band, and its size is rough", "VASP supplied the band edges' small steps from the k-mesh to the true extrema, and the spin–orbit shift", "the learned potential was given Sr in place of Eu"], "electron_barrier_eV": 0.58, "hole_barrier_eV": 1.64, "hse06_band_gap_eV": 2.22, "interface_energy_J_per_m2": 1.03, "interface_energy_with_no_reservoir_J_per_m2": 1.39, "values_are": "means over the cells", "cells_without_a_result": 0, "barrier_standard_error_eV": 0.19, "barrier_standard_error_is": "from the 0.27 eV by which such a contact's cells usually scatter", "chemical_potentials_against_the_elements_eV": {"Si": -0.36, "C": -0.36, "Eu": 0.0}, "cells": [{"contact_face": "(100)", "contact_strains_percent": [-2.1, -2.1], "area_angstrom2": 37.9, "formula": "C36Eu12Si40", "electron_barrier_eV": 0.55, "hole_barrier_eV": 1.67, "interface_energy_J_per_m2": 1.26, "rough_electron_barriers_at_the_semiconductors_upper_and_lower_faces_from_the_field_in_its_middle_eV": [0.62, 0.48], "k_mesh": [4, 4, 1], "largest_force_eV_per_angstrom": 0.077, "relaxation_settled": true, "thickest_mixed_layer_angstrom": 0.0, "contact_atoms": 12, "contact_atoms_over_3.6_angstrom_from_the_semiconductors": 8, "structure_from_the_learned_potential": {"lattice_angstrom": [[6.157, 0.0, 0.0], [0.0, 6.157, 0.0], [1.526, 1.531, 39.943]], "species": ["Eu", "Eu", "Eu", "Eu", "Si", "Si", "Si", "Si", "C", "C", "C", "C", "Si", "Si", "Si", "Si", "C", "C", "C", "C", "Si", "Si", "Si", "Si", "C", "C", "C", "C", "Si", "Si", "Si", "Si", "C", "C", "C", "C", "Si", "Si", "Si", "Si", "C", "C", "C", "C", "Si", "Si", "Si", "Si", "C", "C", "C", "C", "Si", "Si", "Si", "Si", "C", "C", "C", "C", "Si", "Si", "Si", "Si", "C", "C", "C", "C", "Si", "Si", "Si", "Si", "C", "C", "C", "C", "Si", "Si", "Si", "Si", "Eu", "Eu", "Eu", "Eu", "Eu", "Eu", "Eu", "Eu"], "cartesian_positions_angstrom": [[6.159, 0.004, -15.94], [3.081, 3.084, -15.936], [0.002, 3.086, -12.764], [3.076, 6.162, -12.397], [1.257, 1.565, -10.314], [1.253, 4.608, -10.314], [4.901, 1.563, -10.311], [4.902, 4.605, -10.308], [1.527, 0.008, -9.264], [4.627, 0.007, -9.264], [1.524, 3.087, -9.226], [4.631, 3.083, -9.225], [3.078, 0.005, -8.205], [3.078, 3.083, -8.192], [0.0, 0.004, -8.141], [0.001, 3.082, -8.121], [3.078, 4.626, -7.106], [3.077, 1.539, -7.105], [-0.0, 4.628, -7.067], [-0.0, 1.537, -7.066], [4.61, 4.623, -5.991], [1.546, 1.539, -5.99], [4.61, 1.538, -5.991], [1.547, 4.623, -5.991], [1.543, 0.002, -4.899], [1.543, 3.081, -4.903], [4.613, 0.002, -4.899], [4.614, 3.08, -4.903], [3.079, 3.079, -3.81], [3.079, 0.0, -3.81], [6.157, 3.079, -3.81], [6.157, 0.0, -3.81], [3.079, 4.618, -2.721], [3.079, 1.539, -2.721], [6.157, 4.618, -2.721], [6.157, 1.539, -2.721], [4.618, 1.539, -1.633], [4.618, 4.618, -1.633], [1.539, 1.539, -1.633], [1.539, 4.618, -1.633], [4.618, 3.079, -0.544], [4.618, 0.0, -0.544], [1.539, 3.079, -0.544], [1.539, 0.0, -0.544], [0.0, 0.0, 0.544], [0.0, 3.079, 0.544], [3.079, 0.0, 0.544], [3.079, 3.079, 0.544], [0.0, 1.539, 1.633], [0.0, 4.618, 1.633], [3.079, 1.539, 1.633], [3.079, 4.618, 1.633], [1.539, 4.618, 2.721], [1.539, 1.539, 2.721], [4.618, 4.618, 2.721], [4.618, 1.539, 2.721], [1.539, 0.0, 3.81], [1.539, 3.079, 3.81], [4.618, 0.0, 3.81], [4.618, 3.079, 3.81], [3.076, 3.069, 4.9], [3.076, 0.004, 4.9], [6.16, 3.069, 4.9], [6.16, 0.003, 4.9], [3.072, 4.615, 5.977], [0.005, 4.614, 5.977], [0.004, 1.536, 6.014], [3.075, 1.536, 6.014], [4.617, 4.613, 7.034], [1.538, 4.613, 7.054], [4.619, 1.536, 7.102], [1.539, 1.536, 7.114], [4.619, 6.139, 8.136], [4.617, 3.088, 8.137], [1.538, 3.084, 8.177], [1.539, 6.144, 8.178], [3.099, 5.861, 9.217], [6.139, 5.862, 9.219], [3.098, 3.359, 9.224], [6.138, 3.358, 9.226], [1.537, 1.531, 11.295], [4.615, 4.614, 11.685], [4.618, 1.531, 14.863], [1.538, 4.61, 14.865], [4.615, 4.613, 17.916], [1.535, 1.536, 17.922], [4.608, 1.535, 20.956], [1.53, 4.614, 20.96]]}, "structure_relaxed_in_r2scan": {"lattice_angstrom": [[6.157, 0.0, 0.0], [0.0, 6.157, 0.0], [1.424, 1.504, 36.309]], "species": ["Eu", "Eu", "Eu", "Eu", "Si", "Si", "Si", "Si", "C", "C", "C", "C", "Si", "Si", "Si", "Si", "C", "C", "C", "C", "Si", "Si", "Si", "Si", "C", "C", "C", "C", "Si", "Si", "Si", "Si", "C", "C", "C", "C", "Si", "Si", "Si", "Si", "C", "C", "C", "C", "Si", "Si", "Si", "Si", "C", "C", "C", "C", "Si", "Si", "Si", "Si", "C", "C", "C", "C", "Si", "Si", "Si", "Si", "C", "C", "C", "C", "Si", "Si", "Si", "Si", "C", "C", "C", "C", "Si", "Si", "Si", "Si", "Eu", "Eu", "Eu", "Eu", "Eu", "Eu", "Eu", "Eu"], "cartesian_positions_angstrom": [[6.212, -0.008, -14.81], [3.116, 3.08, -14.533], [0.019, 3.076, -12.606], [3.089, 6.156, -12.172], [1.279, 1.581, -10.355], [1.278, 4.576, -10.356], [4.885, 1.586, -10.358], [4.886, 4.572, -10.358], [1.536, -0.002, -9.319], [4.624, 0.0, -9.324], [1.524, 3.08, -9.235], [4.634, 3.079, -9.236], [3.081, -0.003, -8.229], [3.08, 3.081, -8.203], [-0.0, -0.001, -8.193], [0.0, 3.08, -8.135], [3.08, 4.625, -7.111], [3.079, 1.531, -7.116], [0.0, 4.631, -7.075], [0.001, 1.526, -7.078], [4.611, 4.624, -5.996], [1.548, 1.532, -6.0], [4.61, 1.532, -5.999], [1.548, 4.625, -5.997], [1.544, 0.001, -4.901], [1.542, 3.077, -4.91], [4.613, 0.0, -4.901], [4.615, 3.077, -4.91], [3.079, 3.079, -3.81], [3.079, 0.0, -3.81], [6.157, 3.079, -3.81], [6.157, 0.0, -3.81], [3.079, 4.618, -2.721], [3.079, 1.539, -2.721], [6.157, 4.618, -2.721], [6.157, 1.539, -2.721], [4.618, 1.539, -1.633], [4.618, 4.618, -1.633], [1.539, 1.539, -1.633], [1.539, 4.618, -1.633], [4.618, 3.079, -0.544], [4.618, 0.0, -0.544], [1.539, 3.079, -0.544], [1.539, 0.0, -0.544], [0.0, 0.0, 0.544], [0.0, 3.079, 0.544], [3.079, 0.0, 0.544], [3.079, 3.079, 0.544], [0.0, 1.539, 1.633], [0.0, 4.618, 1.633], [3.079, 1.539, 1.633], [3.079, 4.618, 1.633], [1.539, 4.618, 2.721], [1.539, 1.539, 2.721], [4.618, 4.618, 2.721], [4.618, 1.539, 2.721], [1.539, 0.0, 3.81], [1.539, 3.079, 3.81], [4.618, 0.0, 3.81], [4.618, 3.079, 3.81], [3.073, 3.072, 4.904], [3.073, 0.005, 4.904], [6.163, 3.072, 4.904], [6.163, 0.005, 4.904], [3.068, 4.617, 5.985], [0.009, 4.617, 5.986], [0.006, 1.538, 6.015], [3.071, 1.538, 6.015], [4.617, 4.617, 7.049], [1.538, 4.617, 7.098], [4.617, 1.538, 7.105], [1.538, 1.538, 7.13], [4.616, 6.145, 8.146], [4.616, 3.088, 8.146], [1.538, 3.082, 8.223], [1.538, 6.152, 8.225], [3.117, 5.901, 9.268], [6.115, 5.9, 9.268], [3.115, 3.331, 9.267], [6.117, 3.332, 9.267], [1.534, 1.534, 11.171], [4.61, 4.607, 11.59], [4.571, 1.507, 14.281], [1.497, 4.573, 14.355], [4.56, 4.572, 16.706], [1.479, 1.5, 16.778], [4.55, 1.485, 19.34], [1.482, 4.577, 19.331]]}}, {"contact_face": "(110)", "contact_strains_percent": [3.8, -2.1], "area_angstrom2": 56.9, "formula": "C54Eu20Si62", "electron_barrier_eV": 0.6, "hole_barrier_eV": 1.62, "interface_energy_J_per_m2": 0.81, "rough_electron_barriers_at_the_semiconductors_upper_and_lower_faces_from_the_field_in_its_middle_eV": [0.53, 0.67], "k_mesh": [4, 4, 1], "largest_force_eV_per_angstrom": 0.152, "relaxation_settled": true, "thickest_mixed_layer_angstrom": 0.0, "contact_atoms": 20, "contact_atoms_over_3.6_angstrom_from_the_semiconductors": 10, "structure_from_the_learned_potential": {"lattice_angstrom": [[6.157, 0.0, 0.0], [0.0, 9.236, 0.0], [0.024, -3.702, 38.979]], "species": ["Eu", "Eu", "Eu", "Eu", "Si", "Si", "Si", "Si", "Si", "Si", "C", "C", "C", "C", "C", "C", "Si", "Si", "Si", "Si", "Si", "Si", "C", "C", "C", "C", "C", "C", "Si", "Si", "Si", "Si", "Si", "Si", "C", "C", "C", "C", "C", "C", "Si", "Si", "Si", "Si", "Si", "Si", "C", "C", "C", "C", "C", "C", "Si", "Si", "Si", "Si", "Si", "Si", "C", "C", "C", "C", "C", "C", "Si", "Si", "Si", "Si", "Si", "Si", "C", "C", "C", "C", "C", "C", "Si", "Si", "Si", "Si", "Si", "Si", "C", "C", "C", "C", "C", "C", "Si", "Si", "Si", "Si", "Si", "Si", "C", "C", "C", "C", "C", "C", "Si", "Si", "Si", "Si", "Si", "Si", "C", "C", "C", "C", "C", "C", "Si", "Si", "Si", "Si", "Si", "Si", "Si", "Si", "Eu", "Eu", "Eu", "Eu", "Eu", "Eu", "Eu", "Eu", "Eu", "Eu", "Eu", "Eu", "Eu", "Eu", "Eu", "Eu"], "cartesian_positions_angstrom": [[3.076, 4.647, -13.332], [3.081, 9.236, -12.843], [0.0, 2.71, -12.376], [-0.0, 6.538, -12.367], [4.334, 4.624, -10.381], [1.824, 4.624, -10.377], [4.304, 7.746, -10.285], [4.303, 1.5, -10.287], [1.853, 7.746, -10.283], [1.851, 1.499, -10.281], [4.606, 3.086, -9.276], [4.606, 6.162, -9.274], [1.55, 3.085, -9.274], [1.55, 6.162, -9.273], [4.601, 9.242, -9.188], [1.554, 0.005, -9.186], [6.157, 6.161, -8.213], [6.156, 3.08, -8.214], [6.156, 0.005, -8.171], [3.08, 3.081, -8.152], [3.08, 6.16, -8.151], [3.079, 0.004, -8.093], [6.157, 4.62, -7.117], [6.156, 7.689, -7.101], [-0.001, 1.555, -7.098], [3.079, 4.62, -7.079], [3.078, 7.684, -7.057], [3.078, 1.558, -7.056], [1.532, 4.62, -5.996], [4.626, 4.62, -5.996], [1.53, 7.69, -5.987], [4.626, 1.549, -5.985], [1.531, 1.548, -5.985], [4.626, 7.69, -5.987], [1.534, 3.084, -4.9], [1.535, 6.155, -4.9], [1.535, 0.0, -4.903], [4.622, 3.085, -4.9], [4.622, 6.155, -4.9], [4.621, 0.001, -4.903], [3.079, 0.0, -3.81], [3.079, 3.079, -3.81], [3.079, 6.157, -3.81], [6.157, 0.0, -3.81], [6.157, 3.079, -3.81], [6.157, 6.157, -3.81], [3.079, 1.539, -2.721], [3.079, 4.618, -2.721], [3.079, 7.696, -2.721], [6.157, 1.539, -2.721], [6.157, 4.618, -2.721], [6.157, 7.696, -2.721], [4.618, 7.696, -1.633], [4.618, 1.539, -1.633], [4.618, 4.618, -1.633], [1.539, 7.696, -1.633], [1.539, 1.539, -1.633], [1.539, 4.618, -1.633], [4.618, 0.0, -0.544], [4.618, 3.079, -0.544], [4.618, 6.157, -0.544], [1.539, 0.0, -0.544], [1.539, 3.079, -0.544], [1.539, 6.157, -0.544], [0.0, 6.157, 0.544], [0.0, 0.0, 0.544], [0.0, 3.079, 0.544], [3.079, 6.157, 0.544], [3.079, 0.0, 0.544], [3.079, 3.079, 0.544], [0.0, 7.696, 1.633], [0.0, 1.539, 1.633], [0.0, 4.618, 1.633], [3.079, 7.696, 1.633], [3.079, 1.539, 1.633], [3.079, 4.618, 1.633], [1.539, 4.618, 2.721], [1.539, 7.696, 2.721], [1.539, 1.539, 2.721], [4.618, 4.618, 2.721], [4.618, 7.696, 2.721], [4.618, 1.539, 2.721], [1.539, 6.157, 3.81], [1.539, 0.0, 3.81], [1.539, 3.079, 3.81], [4.618, 6.157, 3.81], [4.618, 0.0, 3.81], [4.618, 3.079, 3.81], [3.079, 3.07, 4.901], [3.079, 6.153, 4.89], [3.079, 0.001, 4.897], [6.157, 3.073, 4.898], [6.157, 6.157, 4.891], [6.158, 0.003, 4.902], [3.079, 7.697, 5.978], [6.158, 4.614, 5.979], [6.158, 7.697, 5.985], [3.079, 4.612, 5.981], [0.0, 1.542, 6.016], [3.079, 1.53, 6.013], [4.622, 4.625, 7.059], [4.612, 7.684, 7.062], [1.547, 7.684, 7.062], [1.536, 4.624, 7.06], [4.617, 1.534, 7.109], [1.542, 1.534, 7.11], [4.615, 6.154, 8.141], [1.542, 6.155, 8.141], [4.6, 3.094, 8.176], [4.632, 9.212, 8.182], [1.558, 3.094, 8.176], [1.527, 9.212, 8.184], [3.081, 9.158, 9.213], [6.159, 3.168, 9.188], [3.079, 6.017, 9.233], [6.157, 6.271, 9.224], [3.079, 3.367, 9.322], [6.157, 8.94, 9.318], [3.085, 7.713, 11.062], [0.003, 4.587, 11.024], [1.535, 1.546, 11.389], [4.624, 1.542, 11.387], [3.082, 4.898, 12.126], [0.008, 7.397, 12.101], [3.091, 8.046, 14.62], [0.018, 0.776, 15.87], [3.091, 3.051, 15.616], [0.01, 5.538, 15.769], [3.092, 0.819, 18.893], [0.013, 3.251, 19.267], [3.09, 5.607, 18.721], [0.012, 7.766, 19.422], [3.096, 3.298, 22.257], [0.019, 5.516, 23.024], [3.092, 7.763, 22.34], [0.015, 0.931, 22.726]]}, "structure_relaxed_in_r2scan": {"lattice_angstrom": [[6.157, 0.0, 0.0], [0.0, 9.236, 0.0], [-0.009, -4.135, 36.952]], "species": ["Eu", "Eu", "Eu", "Eu", "Si", "Si", "Si", "Si", "Si", "Si", "C", "C", "C", "C", "C", "C", "Si", "Si", "Si", "Si", "Si", "Si", "C", "C", "C", "C", "C", "C", "Si", "Si", "Si", "Si", "Si", "Si", "C", "C", "C", "C", "C", "C", "Si", "Si", "Si", "Si", "Si", "Si", "C", "C", "C", "C", "C", "C", "Si", "Si", "Si", "Si", "Si", "Si", "C", "C", "C", "C", "C", "C", "Si", "Si", "Si", "Si", "Si", "Si", "C", "C", "C", "C", "C", "C", "Si", "Si", "Si", "Si", "Si", "Si", "C", "C", "C", "C", "C", "C", "Si", "Si", "Si", "Si", "Si", "Si", "C", "C", "C", "C", "C", "C", "Si", "Si", "Si", "Si", "Si", "Si", "C", "C", "C", "C", "C", "C", "Si", "Si", "Si", "Si", "Si", "Si", "Si", "Si", "Eu", "Eu", "Eu", "Eu", "Eu", "Eu", "Eu", "Eu", "Eu", "Eu", "Eu", "Eu", "Eu", "Eu", "Eu", "Eu"], "cartesian_positions_angstrom": [[3.078, 5.122, -13.062], [3.071, 9.241, -12.65], [-0.001, 2.839, -12.377], [-0.0, 6.458, -12.279], [4.392, 4.621, -10.369], [1.764, 4.621, -10.369], [4.34, 7.727, -10.328], [4.363, 1.497, -10.355], [1.816, 7.726, -10.327], [1.794, 1.498, -10.354], [4.608, 3.075, -9.292], [4.609, 6.155, -9.273], [1.549, 3.075, -9.291], [1.547, 6.155, -9.272], [4.598, 9.238, -9.219], [1.558, 0.002, -9.219], [6.157, 6.158, -8.2], [6.157, 3.076, -8.214], [6.157, -0.003, -8.193], [3.078, 3.074, -8.168], [3.079, 6.157, -8.156], [3.078, 0.001, -8.123], [6.157, 4.615, -7.106], [6.157, 7.692, -7.092], [-0.0, 1.544, -7.1], [3.079, 4.614, -7.076], [3.078, 7.687, -7.056], [3.078, 1.55, -7.059], [1.532, 4.615, -5.996], [4.625, 4.615, -5.996], [1.532, 7.692, -5.988], [4.626, 1.545, -5.992], [1.531, 1.545, -5.992], [4.625, 7.692, -5.988], [1.535, 3.08, -4.898], [1.535, 6.153, -4.899], [1.536, 0.001, -4.901], [4.622, 3.08, -4.898], [4.622, 6.153, -4.899], [4.621, 0.001, -4.901], [3.079, 0.0, -3.81], [3.079, 3.079, -3.81], [3.079, 6.157, -3.81], [6.157, 0.0, -3.81], [6.157, 3.079, -3.81], [6.157, 6.157, -3.81], [3.079, 1.539, -2.721], [3.079, 4.618, -2.721], [3.079, 7.696, -2.721], [6.157, 1.539, -2.721], [6.157, 4.618, -2.721], [6.157, 7.696, -2.721], [4.618, 7.696, -1.633], [4.618, 1.539, -1.633], [4.618, 4.618, -1.633], [1.539, 7.696, -1.633], [1.539, 1.539, -1.633], [1.539, 4.618, -1.633], [4.618, 0.0, -0.544], [4.618, 3.079, -0.544], [4.618, 6.157, -0.544], [1.539, 0.0, -0.544], [1.539, 3.079, -0.544], [1.539, 6.157, -0.544], [0.0, 6.157, 0.544], [0.0, 0.0, 0.544], [0.0, 3.079, 0.544], [3.079, 6.157, 0.544], [3.079, 0.0, 0.544], [3.079, 3.079, 0.544], [0.0, 7.696, 1.633], [0.0, 1.539, 1.633], [0.0, 4.618, 1.633], [3.079, 7.696, 1.633], [3.079, 1.539, 1.633], [3.079, 4.618, 1.633], [1.539, 4.618, 2.721], [1.539, 7.696, 2.721], [1.539, 1.539, 2.721], [4.618, 4.618, 2.721], [4.618, 7.696, 2.721], [4.618, 1.539, 2.721], [1.539, 6.157, 3.81], [1.539, 0.0, 3.81], [1.539, 3.079, 3.81], [4.618, 6.157, 3.81], [4.618, 0.0, 3.81], [4.618, 3.079, 3.81], [3.079, 3.074, 4.908], [3.079, 6.16, 4.901], [3.079, 0.009, 4.907], [6.157, 3.078, 4.905], [6.157, 6.166, 4.902], [6.157, 0.009, 4.909], [3.079, 7.704, 5.99], [6.157, 4.622, 5.988], [6.157, 7.708, 5.994], [3.079, 4.618, 5.991], [0.0, 1.55, 6.016], [3.079, 1.542, 6.021], [4.624, 4.631, 7.079], [4.612, 7.7, 7.08], [1.546, 7.699, 7.078], [1.535, 4.631, 7.078], [4.621, 1.553, 7.123], [1.537, 1.553, 7.122], [4.62, 6.166, 8.157], [1.54, 6.166, 8.157], [4.608, 3.109, 8.21], [4.632, 9.232, 8.196], [1.552, 3.109, 8.208], [1.525, 9.231, 8.192], [3.076, 9.25, 9.261], [6.16, 3.147, 9.276], [3.08, 6.053, 9.256], [6.158, 6.285, 9.257], [3.079, 3.374, 9.338], [6.16, 8.979, 9.323], [3.083, 7.736, 11.069], [0.005, 4.649, 11.118], [1.546, 1.585, 11.37], [4.613, 1.574, 11.353], [3.085, 4.914, 12.022], [0.004, 7.52, 11.984], [3.1, 7.899, 14.221], [0.029, 0.43, 15.311], [3.072, 2.668, 15.271], [-0.0, 4.975, 14.559], [3.087, 0.356, 18.059], [-0.009, 3.19, 18.076], [3.061, 5.642, 17.52], [-0.017, 7.241, 18.405], [3.046, 3.26, 20.703], [-0.041, 5.076, 21.698], [3.042, 7.349, 21.075], [-0.041, 0.736, 21.21]]}}], "notes_on_the_results": {"notes": ["a thin film of so reactive a metal may not keep the strain whose energy is taken out of the interface energy, and that strain energy is worth under 0.01 J/m², or under 1% of the interface energy", "the search could add or remove atoms at the chemical potentials given, as if from a reservoir, and the interface energy includes what that gained; had the two crystals been their only source, with pure elements left over, the same cells would give 1.39 J/m², or less if those elements reacted in turn", "the learned potential has this contact's own cell up to 8% from r²SCAN's, so its choice of cells is less sure", "the learned potential has no spin; in r²SCAN the moments were started parallel, and some may have turned over; no other start was tried, though another order may lie lower, and the real crystal may be antiferromagnetic or nonmagnetic"]}, "run_times": ["structure search with the learned potential PET-MAD, 2 runs (88 to 136 atoms): 420 to 536 s each on 16 vCPUs (AMD EPYC).", "r²SCAN relaxation in our DFT code, 2 runs (88 to 136 atoms): 1,242 to 2,410 s each on 16 vCPUs (Intel Xeon).", "r²SCAN single point in our DFT code (88 atoms): 1,739 s on 16 vCPUs (Intel Xeon).", "r²SCAN single point in our DFT code (136 atoms): 1,412 s on 16 vCPUs (Intel Xeon).", "r²SCAN relaxation of the bulk contact, strained and unstrained, in our DFT code, 2 runs (1 atoms): 20 to 25 s each on 4 vCPUs (AMD EPYC)."]}